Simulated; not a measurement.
{"step": "Al(acac)I2* → AlI2* + acac*", "abbreviations": {"acac": "acetylacetonate, C5H7O2"}, "face": "NiAl(110)", "about": "Part of a network of reactions for the thermal atomic layer deposition of NiAl on itself. The slab was cut from the crystal at rev-vdW-DF2's lattice (a = 2.881 Å), and is 6.2 Å thick, with its lowest 50% of atoms held and Al and Ni outermost. In rev-vdW-DF2 it had the lowest surface energy of 8 endings of 5 low-index faces that aren't polar, each in its smallest cell, at chemical potentials midway between those of the film's equilibria with its two neighbouring solids. In rev-vdW-DF2's tests of this slab with Cl, CO and an adatom, a finer k-mesh than the energies' moved an energy of adsorption by up to 0.02 eV (1.2%), a wider cell (where the site was the same) by 0.01 eV (1.1%), and more held layers by 0.04 eV (2.9%), where the percentages are of those energies' mean size.", "method": "Plane-wave PAW DFT in our DFT code. rev-vdW-DF2 made the structures and vibrations, from starts that learned potentials proposed, and r²SCAN+rVV10, optB88-vdW and RPBE are single points on those structures. optB88-vdW is close kin to rev-vdW-DF2, so their agreement shows little, and RPBE has no dispersion, so it binds large fragments too weakly. A star marks what is adsorbed. Each fragment is alone in its cell on a clean face, where a film that grows is crowded and rough. Energies are electronic, with no zero-point energy unless they say so. The slab is Al56Ni56, with its lowest 56 atoms held, in a cell of 1.64 nm² by 25 Å, with a dipole correction. Its k-mesh is 2×2 shifted for structures and 3×3 for energies, which are extrapolated from a Gaussian smearing of 0.2 eV. Each energy had a search for lower electronic states. rev-vdW-DF2's also tested for a magnet, and the other methods have spin only where it found one. Wavenumbers are with the slab held still, so by the reduced mass the stretch of a bond to one of its atoms is too low, by up to about half where that atom is much the lighter. Reactants and products are each at their lowest found, and apart, from runs that aren't among those timed here. Free molecules and solids were relaxed in rev-vdW-DF2 too, in cells and meshes of their own, and each method has one cutoff for them and the slab. Atoms count as bonded within 1.22 times the sum of their covalent radii plus 0.1 Å, and hollows of different stacking aren't told apart.", "search": "The learned potential PET-MAD began 192 scans, and refined the lowest, which it also tried at 72 other places. Another learned potential climbed from 32 copies of the lowest tops. DFT tried 2 of the lowest paths, and a lower one may exist. Moves between sites and conformers are taken to be faster than the step. One calculator jumped between all these structures, which is the likely cause of any warning on its trajectory's energy. This is a second and harder search, whose top is given in place of the first one's.", "known_errors": ["Against 15 barriers of small molecules on Ru, Rh, Ir and NiAl, derived from measurements (three are those of functionals that match molecular beams, one of them RPBE), the mean absolute error was 0.41 eV (46% of the mean size) in rev-vdW-DF2, 0.50 (55%) in r²SCAN+rVV10, 0.35 (39%) in optB88-vdW and 0.16 (18%) in RPBE. On average rev-vdW-DF2 put the 7 from the gas 0.56 eV (77%) too low, the 5 splittings on the surface 0.29 eV (31%) too low and the 3 recombinations 0.28 eV (22%) too high. In rev-vdW-DF2, 29 differences between them of over 0.2 eV (0.87 on average) were 58% off, and 86% had the right sign. So rev-vdW-DF2 missed our pass mark (0.2 eV and 25%, with differences under 50% off and 85% right in sign). RPBE met it. Trends between faces are barely tested. No measured case had a halogen, a precursor or a large ligand, or was on Mo or a silicide.", "In all 26 whole reactions that were checked against tabulated enthalpies (of metal halides, carbonyls and RuO₄), all four methods put the way from the gaseous precursor to the film too far uphill, by a mean 1.6 to 1.9 eV a molecule (47% to 57% of the mean size). Their spread doesn't show this error, and how it's shared among the steps is unknown.", "A random 162 steps were searched again on PET-MAD alone, about three times as hard and from another seed. In rev-vdW-DF2 its top was over 0.1 eV lower (about 14% of a typical barrier) in 24, and that much higher in 11. Only 10 of the lower ones were converged saddles that lead to the products, and those were at most 0.5 eV lower.", "As a test of the program alone, VASP made r²SCAN+rVV10 single points on the same structures for 1099 steps of smaller fragments without spin. Its barriers differed from our DFT code's by a mean 0.004 eV (0.6% of their mean size), and by at most 0.03."], "outcome": "The top is a saddle that was converged on DFT's forces, with a negative curvature along its mode. DFT relaxations from its two sides gave the structures before and after it. Those could stop at 0.05 eV/Å, so either may be a shelf and no true minimum. It's the highest point of a path of several stages, not all of which DFT followed.", "top_above_the_reactants_eV": {"rev-vdW-DF2": 0.94, "r²SCAN+rVV10": 1.01, "optB88-vdW": 0.92, "RPBE": 0.84, "range": "0.17 eV, 18% of their mean size (0.09 eV without RPBE)"}, "top_above_the_free_molecule_eV": {"rev-vdW-DF2": -0.14, "r²SCAN+rVV10": -0.34, "optB88-vdW": -0.18, "RPBE": 2.2, "range": "2.54 eV, 355% of their mean size (0.20 eV without RPBE)", "signs": "differ, but only by RPBE's"}, "reaction_energy_eV": {"rev-vdW-DF2": 0.25, "r²SCAN+rVV10": 0.44, "optB88-vdW": 0.17, "RPBE": -0.74, "range": "1.18 eV, 295% of their mean size (0.27 eV without RPBE)", "signs": "differ, but only by RPBE's"}, "rates": {"about": "By transition-state theory, at kT/h over the highest in free energy of the top and the two sides, with no tunnelling, diffusion or count of equivalent paths. Where two fragments meet, a constant is per site, and is to be multiplied by both coverages. The adsorbate's atoms vibrate harmonically on a rigid slab, with imaginary modes and those under 50 cm⁻¹ raised to that, which understates the entropy of what is loosely bound.", "°C": [200, 300, 400], "forward": {"rev-vdW-DF2_zero_point_change_to_the_top_eV": -0.04, "rev-vdW-DF2_prefactor_over_the_top_at_300_°C_per_s": "1.3e+13", "log10_rate_constant_per_s": {"rev-vdW-DF2": [3.4, 5.2, 6.4], "r²SCAN+rVV10": [2.6, 4.5, 5.8], "optB88-vdW": [3.7, 5.4, 6.6], "RPBE": [4.5, 6.1, 7.2], "range": [1.9, 1.6, 1.4], "range_without_RPBE": [1.1, 0.9, 0.8]}}, "backward": {"rev-vdW-DF2_zero_point_change_to_the_top_eV": -0.03, "rev-vdW-DF2_prefactor_over_the_top_at_300_°C_per_s": "9.0e+09", "log10_rate_constant_per_s": {"rev-vdW-DF2": [3.0, 4.2, 5.0], "r²SCAN+rVV10": [4.2, 5.2, 5.8], "optB88-vdW": [2.4, 3.7, 4.6], "RPBE": [-6.5, -3.7, -1.7], "range": [10.7, 8.9, 7.5], "range_without_RPBE": [1.8, 1.5, 1.2]}}, "from_the_gas": {"about": "Of an ideal gas that is trapped at every collision, and then either leaves or takes this step, on 15 sites a nm².", "collisions_per_site_and_s_at_10_Pa": [4100.0, 3800.0, 3500.0], "log10_chance_per_collision": {"rev-vdW-DF2": [-6.0, -6.2, -6.3], "r²SCAN+rVV10": [-3.8, -4.4, -4.7], "optB88-vdW": [-5.6, -5.8, -6.0], "RPBE": [-30.9, -26.8, -23.8], "range": [27.1, 22.4, 19.1], "range_without_RPBE": [2.2, 1.8, 1.6]}}}, "in_rev-vdW-DF2": {"apart": {"Al(acac)I2*": "C to 1 Al and 1 Ni; O to 1 Al (×2); C to 1 Ni (×2); I to 1 Ni", "AlI2*": "Al to 2 Al and 2 Ni", "acac*": "O to 1 Al (×2)"}, "along_the_path": {"before": {"eV_against_the_top_on_the_structures_mesh": -0.41, "parting_Al1–O15_Å": 1.9, "bonded": "Al to 2 Al and 1 Ni; C to 1 Ni (×2); O to 1 Al and 1 Ni (×2); C to 1 Al; I to 1 Al"}, "top": {"eV_against_the_top_on_the_structures_mesh": 0.0, "parting_Al1–O15_Å": 3.24, "bonded": "Al to 2 Al and 1 Ni; C to 1 Ni (×2); O to 1 Al and 1 Ni (×2); C to 1 Al"}, "after": {"eV_against_the_top_on_the_structures_mesh": -0.12, "parting_Al1–O15_Å": 4.16, "bonded": "Al to 2 Al and 2 Ni; C to 1 Ni (×2); O to 1 Al and 1 Ni (×2); C to 1 Al; I to 1 Al"}}, "at_the_top": {"bonds_to_the_slab_Å": {"Al1–Ni(s)": [2.26], "Al1–Al(s)": [3.04, 3.14], "C6–Ni(s)": [2.17], "O7–Al(s)": [1.86], "O7–Ni(s)": [2.06], "C8–Ni(s)": [2.16], "C10–Al(s)": [2.08], "O15–Al(s)": [1.84], "O15–Ni(s)": [2.04]}, "own_bonds_Å": {"C2–C6": 1.51, "C6–O7": 1.38, "C6–C8": 1.41, "C8–C10": 1.48, "C10–C11": 1.51, "C10–O15": 1.43, "Al1–I16": 2.57, "Al1–I17": 2.54}, "bader_charge_e": -1.64, "bader_charges_e": {"Al1": 1.77, "C2": 0.02, "C6": 0.42, "O7": -1.28, "C8": -0.13, "C10": -0.01, "C11": 0.04, "O15": -1.24, "I16": -0.67, "I17": -0.69}, "work_function_eV": {"clean": 4.87, "with_it": 4.69}, "d_band_centre_of_the_bonded_atoms_when_clean_eV": -1.54, "largest_move_of_a_slab_atom_Å": 0.32, "wavenumbers_cm-1": "7i 16 25 38 47 94 105 110 134 150 185 225 227 246 253 255 278 325 359 365 367 428 461 525 556 661 759 834 847 919 987 1003 1010 1052 1150 1167 1257 1346 1354 1401 1416 1419 1428 1450 2907 2909 2957 2984 3013 3028 3053", "structure_Å": "Al1 0.00 0.00 2.00; C2 -1.36 5.33 2.77; H3 -1.40 4.73 3.69; H4 -1.05 6.35 3.02; H5 -2.38 5.37 2.36; C6 -0.39 4.67 1.82; O7 -0.81 3.45 1.33; C8 1.00 4.92 1.95; H9 1.25 5.83 2.51; C10 2.12 3.98 1.79; C11 3.08 3.93 2.96; H12 2.58 3.52 3.85; H13 3.46 4.94 3.20; H14 3.94 3.29 2.71; O15 1.74 2.66 1.38; I16 -2.10 0.73 3.28; I17 1.82 -0.83 3.58; Al(s) 0.33 -2.24 -0.03; Al(s) -2.12 1.10 -0.04; Ni(s) 0.21 0.20 -0.24; Ni(s) 0.35 5.59 0.00; Al(s) 0.35 2.58 0.17; Ni(s) -2.19 3.63 -0.20; Al(s) 2.82 4.65 -0.05; Ni(s) 2.84 1.95 -0.17"}}, "notes": ["Whatever has over nine atoms other than H is in a wider cell than the rest. Each energy is taken against its own cell's clean slab.", "In RPBE the reactant lies above the free molecule at this structure, so that method's rates here mean little.", "No barrier was sought between the gas and its adsorbed state."], "run_times": ["a search for a fragment's poses with the learned potential PET-MAD (129 atoms): 5,656 s on 16 vCPUs (AMD EPYC 9755).", "a search for a step's saddles with the learned potential PET-MAD (129 atoms): 9,551 s on 16 vCPUs (Intel Xeon 6975P-C).", "rev-vdW-DF2 search for a saddle and its ends in our DFT code, with the learned potential PET-MAD choosing the steps (129 atoms): 1,938 s on 16 vCPUs (AMD EPYC 9755).", "rev-vdW-DF2 relaxation of a slab in our DFT code (112 atoms): 39 s on 16 vCPUs (AMD EPYC).", "rev-vdW-DF2 single point on a slab in our DFT code, with a search for lower electronic states, 3 runs (112 to 129 atoms): 30 to 717 s each on 16 vCPUs (AMD EPYC, AMD EPYC 9755).", "r²SCAN+rVV10 single point on a slab in our DFT code, with a search for lower electronic states, 2 runs (112 to 129 atoms): 181 to 561 s each on 16 vCPUs (AMD EPYC, AMD EPYC 9755).", "optB88-vdW single point on a slab in our DFT code, with a search for lower electronic states, 2 runs (112 to 129 atoms): 49 to 207 s each on 16 vCPUs (AMD EPYC, AMD EPYC 9755).", "RPBE single point on a slab in our DFT code, with a search for lower electronic states, 2 runs (112 to 129 atoms): 39 to 148 s each on 16 vCPUs (AMD EPYC, AMD EPYC 9755).", "searches for saddles and their ends with a learned potential, and not DFT (129 atoms): 34 s on one shared H100.", "rev-vdW-DF2 force constants of an adsorbate by finite differences in our DFT code, 3 runs (129 atoms): 1,799 to 2,168 s each on 16 vCPUs (AMD EPYC 9755)."]}